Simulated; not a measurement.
{"material": "AlN with Lu on 33.3% of the cation sites, as a (0001) film at +3% biaxial strain", "series": ["AlN with 16 X on cation sites, in a cell of 48 formula units, as a film at +3% strain: the element X changes", "AlN with n Lu on cation sites, in a cell of 48 formula units, as a film at +3% strain: the number n changes", "AlN with 16 Lu on cation sites, in a cell of 48 formula units, as a film: the strain changes"], "method": "Plane-wave PAW DFT in our DFT code, with static nuclei, in a neutral periodic cell of 48 formula units, Al32Lu16N48. Structures were searched with the learned potential PET-MAD, which also proposed the steps, and relaxed on r²SCAN+rVV10's forces at the k-point (¼, ¼, ¼). Values in r²SCAN, PBEsol and LDA are each relaxed again in that functional, on its own lattice, and HSE06's are single points on the r²SCAN+rVV10 structures. Energies, gaps and charges are taken on four k-points that include Γ, after a search for lower electronic states, which also tries spin in the main method, and in the others if the gap is narrow. A gap is between the last filled and the first empty level there, a defect's included. The smooth cutoff is centred at 570 eV, or 510 eV in HSE06. The film is a bulk cell with no surfaces, whose plane is held at this strain from the same composition's stress-free wurtzite phase (positive is tensile). Its height is free. The cations are in one fixed quasi-random arrangement. Coordinations are Hoppe's effective ones, with their weighted bond lengths. The layered structure is the wurtzite's own cell, relaxed with each column's mean buckling held at zero, so it needn't be a minimum. Two cells' levels are lined up by the mean electrostatic potential at their N atoms. There is no vibrational, surface or interface energy.", "known_errors": ["The checks against measurements give mean differences, for r²SCAN+rVV10 unless another method is named. Our marks were set beforehand. A value's is in brackets, and changes between compositions or stresses have to be within 50% of their size, with 80% going the right way.", "The lattice constant a, against AlScN and GaScN films: 0.8% off on 13 values (mark 1%); the changes are 31% off; 9 of 9 go the right way. This met our marks.", "The ratio c/a, against AlScN, AlBN, GaScN and ZnMgO films: 0.9% off on 20 values (mark 1.5%); the changes are 33% off; 12 of 12 go the right way. This met our marks.", "The HSE06 gap, against AlScN, AlBN, AlYN and ZnMgO films: 12% off on 13 values (mark 10%); the changes are 39% off; 7 of 8 go the right way. This missed our marks.", "The dopant's share past which rock salt is lower than wurtzite, against where it first appears in films: 33% off on 4 values (mark 25%). This missed our marks. It's 49% against 35 to 40% in AlScN, 37% against 58% in ZnMgO, and 19% against 30% in AlCrN.", "Other dopants weren't checked, nor the effects of vacancies or strain.", "VASP's r²SCAN+rVV10 differs by 1% on 7 energies (of 339 meV per formula unit on average).", "In undoped crystals, on 33 energies (of 350 meV per formula unit on average), the differences from the RPA are 3% for r²SCAN+rVV10, 5% for r²SCAN, 9% for PBEsol, 6% for LDA and 4% for HSE06.", "A doped cell's stress-free phases are searched twice, the second time harder. So a lower form may remain.", "Another quasi-random arrangement of the dopants changed 36 energies between phases by 5% on average, and 27 meV per formula unit at most."], "energy_over_the_wurtzite_phase_meV_per_formula_unit": {"layered hexagonal (held flat)": {"r²SCAN+rVV10": 155.0, "r²SCAN": 164.3, "PBEsol": 122.3, "LDA": 119.5, "HSE06": 171.8, "methods_agree_on_the_sign": "yes"}}, "lowest_of_these": {"r²SCAN+rVV10": "wurtzite", "r²SCAN": "wurtzite", "PBEsol": "wurtzite", "LDA": "wurtzite", "HSE06": "wurtzite"}, "changes": {"from": "AlN with Lu on 33.3% of the cation sites, as a (0001) film at 0% biaxial strain", "the layered hexagonal (held flat) phase's energy over the wurtzite phase's, in meV per formula unit": {"r²SCAN+rVV10": -162.8, "r²SCAN": -160.1, "PBEsol": -157.7, "LDA": -163.8, "HSE06": -160.7, "methods_agree_on_the_sign": "yes"}, "the wurtzite phase's gap, in eV": {"r²SCAN+rVV10": -0.42, "r²SCAN": -0.4, "PBEsol": -0.44, "LDA": -0.55, "HSE06": -0.42, "methods_agree_on_the_sign": "yes"}, "the wurtzite phase's last filled and first empty levels, in eV": {"HSE06": [0.3, -0.12]}}, "phases": {"wurtzite": {"search": "PET-MAD relaxed 17 starts, of which 17 kept this phase, and r²SCAN+rVV10 refined 1.", "r²SCAN+rVV10": {"a_A": 3.411, "c_A": 4.932, "c_over_a": 1.446, "mean_u": 0.409, "least_and_most_buckling_of_a_column_A": [0.17, 0.59], "volume_per_cation_site_A3": 24.84, "by_element": {"Al": {"coordination": 3.9, "bond_A": 1.938, "bader_charge_e": 2.48}, "Lu": {"coordination": 4.2, "bond_A": 2.201, "bader_charge_e": 1.94}, "N": {"coordination": 3.6, "bond_A": 1.987, "bader_charge_e": -2.3}}, "mean_stress_in_the_plane_GPa": 7.6}, "r²SCAN": {"a_A": 3.415, "c_A": 4.949}, "PBEsol": {"a_A": 3.417, "c_A": 4.905}, "LDA": {"a_A": 3.389, "c_A": 4.853}, "gap_eV": {"r²SCAN+rVV10": 3.12, "r²SCAN": 3.16, "PBEsol": 2.56, "LDA": 2.55, "HSE06": 3.87}}, "layered hexagonal (held flat)": {"r²SCAN+rVV10": {"a_A": 3.411, "c_A": 4.533, "c_over_a": 1.329, "mean_u": 0.5, "least_and_most_buckling_of_a_column_A": [0.0, 0.0], "volume_per_cation_site_A3": 22.83, "by_element": {"Al": {"coordination": 3.9, "bond_A": 1.93, "bader_charge_e": 2.5}, "Lu": {"coordination": 4.6, "bond_A": 2.17, "bader_charge_e": 1.91}, "N": {"coordination": 3.8, "bond_A": 1.986, "bader_charge_e": -2.31}}, "mean_stress_in_the_plane_GPa": -8.2}, "r²SCAN": {"a_A": 3.415, "c_A": 4.551}, "PBEsol": {"a_A": 3.417, "c_A": 4.513}, "LDA": {"a_A": 3.389, "c_A": 4.466}, "gap_eV": {"r²SCAN+rVV10": 1.79, "r²SCAN": 1.84, "PBEsol": 1.35, "LDA": 1.25, "HSE06": 2.56}, "last_filled_and_first_empty_levels'_shifts_from_the_wurtzite_phase_eV": {"HSE06": [1.02, -0.29]}}}, "r²SCAN+rVV10_structure_of_the_wurtzite_phase": {"cell_A": [[10.232, 0.0, 0.0], [0.0, 11.815, 0.0], [0.0, 0.0, 9.863]], "fractional_positions": {"Al": "0.9979 0.0143 0.0020; 0.1652 0.2410 0.0029; 0.9960 0.1582 0.2534; 0.9923 0.0107 0.5061; 0.1447 0.2559 0.5039; 0.9928 0.1720 0.7544; 0.1614 0.4109 0.7554; 0.9892 0.6735 0.2631; 0.1498 0.9271 0.2588; 0.9873 0.4939 0.5146; 0.9925 0.6714 0.7435; 0.1560 0.9243 0.7536; 0.3306 0.1688 0.2671; 0.5096 0.4060 0.2660; 0.5156 0.2465 0.4966; 0.3427 0.4938 0.0102; 0.5049 0.7454 0.9988; 0.5172 0.9191 0.2627; 0.5192 0.7502 0.5093; 0.5087 0.9082 0.7466; 0.8322 0.2442 0.9994; 0.6744 0.1574 0.2637; 0.6773 0.9967 0.5079; 0.8332 0.2481 0.5079; 0.6769 0.1643 0.7459; 0.8286 0.4111 0.7518; 0.6559 0.4956 0.9998; 0.8394 0.9217 0.2637; 0.6813 0.5020 0.5095; 0.8278 0.7506 0.5114; 0.6743 0.6668 0.7535; 0.8423 0.9257 0.7447", "Lu": "0.1568 0.4094 0.2312; 0.9935 0.4974 0.9749; 0.1577 0.7582 0.9975; 0.1535 0.7572 0.4901; 0.3354 0.9977 0.0011; 0.5031 0.2535 0.0047; 0.3383 0.9964 0.4829; 0.3273 0.1665 0.7280; 0.5073 0.4166 0.7322; 0.3404 0.6740 0.2387; 0.3286 0.4917 0.4811; 0.3348 0.6689 0.7432; 0.6719 0.0002 0.9913; 0.8303 0.4096 0.2444; 0.8310 0.7604 0.9868; 0.6728 0.6671 0.2436", "N": "0.9945 0.0033 0.1983; 0.1633 0.2239 0.1979; 0.9907 0.1686 0.4477; 0.1343 0.4104 0.4509; 0.0000 0.0116 0.6968; 0.1389 0.2589 0.6958; 0.9986 0.1745 0.9483; 0.1836 0.4049 0.9629; 0.9909 0.5246 0.1937; 0.1484 0.7637 0.2291; 0.9746 0.6544 0.4609; 0.1420 0.9360 0.4469; 0.9960 0.4973 0.7159; 0.1478 0.7627 0.7157; 0.9951 0.6695 0.9305; 0.1478 0.9357 0.9460; 0.3398 0.0017 0.2342; 0.5040 0.2418 0.2304; 0.3278 0.1885 0.4646; 0.5266 0.4095 0.4633; 0.3343 0.9783 0.7099; 0.5217 0.2366 0.6912; 0.3223 0.1729 0.9481; 0.4971 0.4289 0.9506; 0.3508 0.4841 0.2184; 0.5094 0.7730 0.1897; 0.3520 0.6796 0.4685; 0.5300 0.9065 0.4540; 0.3118 0.4889 0.6995; 0.5252 0.7516 0.6994; 0.3432 0.6568 0.9788; 0.5043 0.8951 0.9358; 0.6737 0.0002 0.2158; 0.8333 0.2273 0.1938; 0.6760 0.1603 0.4560; 0.8316 0.4113 0.4669; 0.6730 0.9995 0.7040; 0.8336 0.2493 0.6996; 0.6805 0.1735 0.9364; 0.8089 0.4036 0.9505; 0.6490 0.4870 0.1928; 0.8488 0.7678 0.2089; 0.6731 0.6639 0.4632; 0.8381 0.9178 0.4602; 0.6902 0.5114 0.6999; 0.8322 0.7569 0.7079; 0.6549 0.6546 0.9523; 0.8552 0.9351 0.9337"}}, "run_times": ["one phase's search with PET-MAD, and its r²SCAN+rVV10 relaxations in our DFT code (96 atoms): 219 s on 4 vCPUs (AMD EPYC).", "one phase's search with PET-MAD, and its r²SCAN+rVV10 relaxations in our DFT code (96 atoms): 222 s on 8 vCPUs (Intel Xeon).", "one phase's r²SCAN+rVV10 relaxations in our DFT code as a clamped film, with starts and steps from PET-MAD (96 atoms): 124 s on 8 vCPUs (AMD EPYC).", "one route's r²SCAN+rVV10 relaxations and elastic bands in our DFT code, with starts and steps from PET-MAD (96 atoms): 939 s on 8 vCPUs (Intel Xeon).", "r²SCAN+rVV10 single points in our DFT code, with a search for lower electronic states and Bader charges (96 atoms): 418 s on 8 vCPUs (AMD EPYC 9755).", "the phases, bands and saddle relaxed again in r²SCAN, in our DFT code, with steps from PET-MAD (96 atoms): 469 s on 8 vCPUs (AMD EPYC).", "r²SCAN single points in our DFT code, with a search for lower electronic states (96 atoms): 295 s on 8 vCPUs (Intel Xeon).", "the phases, bands and saddle relaxed again in PBEsol, in our DFT code, with steps from PET-MAD (96 atoms): 626 s on 8 vCPUs (Intel Xeon).", "PBEsol single points in our DFT code, with a search for lower electronic states (96 atoms): 60 s on 8 vCPUs (AMD EPYC).", "the phases, bands and saddle relaxed again in LDA, in our DFT code, with steps from PET-MAD (96 atoms): 430 s on 8 vCPUs (AMD EPYC).", "LDA single points in our DFT code, with a search for lower electronic states (96 atoms): 62 s on 8 vCPUs (AMD EPYC).", "HSE06 single points in our DFT code, with a search for lower electronic states (96 atoms): 1,235 s on 16 vCPUs (AMD EPYC)."]}